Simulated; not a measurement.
{"formula": "MgAg6Sb", "space_group": "P4/mmm", "property": "plasma frequency and Fermi velocity", "method": {"name": "r²SCAN", "program": "The DFT code and BoltzTraP2 26.3.1", "known_error": "In our tests on 28 metals, its plasma frequencies missed the measured ones by 13% in the median and were mostly too high, most of all in the magnets Fe and FeSn, at 1.7 and 2.6 times the measured."}, "notes": ["BoltzTraP2 interpolated the bands from 336 irreducible k-points. The sums over the Fermi surface are at 300 K, without spin–orbit coupling. The plasma frequency is Drude's, unscreened. All electrons are taken to have one mean free path λ, which isn't calculated. Correlations that make electrons heavier are left out."], "structure": {"cell": {"a": 5.898, "c": 4.239}, "sites": [["Mg", "1a", 0, 0, 0], ["Ag", "2f", 0, 0.5, 0], ["Ag", "4k", 0.2426, 0.2426, 0.5], ["Sb", "1c", 0.5, 0.5, 0]], "relaxed_in": "r²SCAN", "starting_structure": "a calculated one from the Alexandria database"}, "values": {"plasma_frequency_eV": 6.21, "rms_fermi_velocity_1e5_m_per_s": 9.35, "resistivity_times_mean_free_path_1e-16_ohm_m2": 12.7, "lowest_plasma_frequency_eV": 6.15, "highest_plasma_frequency_eV": 6.34, "resistivity_times_mean_free_path_along_best_axis_1e-16_ohm_m2": 12.6, "resistivity_times_mean_free_path_along_worst_axis_1e-16_ohm_m2": 12.7}, "ground_state": {"method": "r²SCAN", "program": "dft", "energy_above_hull_meV_per_atom": 85, "magnetic_order": "none"}, "notes_on_the_results": {"notes": ["The plasma frequency is 6.15 eV in the ab plane and 6.34 along c, with a root mean square of 6.21. On their own k-mesh, these sums have 0.31 states per eV and atom at the Fermi level.", "The resistivity times λ is 12.7 × 10⁻¹⁶ Ω m² in the ab plane and 12.6 along c, with a harmonic mean of 12.7."]}, "run_times": {"this_property": ["r²SCAN single point with band energies, 2 runs (8 atoms, 300 k-points): 16 s (bands at 64 k-points) and 24 s (bands at 150 k-points) on 4 vCPUs (AMD EPYC).", "r²SCAN single point with band energies, 3 runs (8 atoms, 300 k-points): from 9 s (bands at 336 k-points) to 16 s (bands at 320 k-points) on 16 vCPUs (AMD EPYC), summing to 35 s.", "BoltzTraP2, band interpolation and Boltzmann transport, 3 runs (8 atoms): from 9 s (4 bands, 64 irreducible k-points) to 11 s (5 bands, 336 irreducible k-points) on 4 vCPUs (Intel Xeon), summing to 30 s.", "Together these used 14 vCPU-minutes."]}}